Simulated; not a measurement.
{"material": "amorphous Be₂La₂O₅ on Si₃Ge", "family": "amorphous insulators on silicon, germanium and other cubic channels", "design": {"channel": "Si3Ge", "host": "La", "guest": "Be", "share": 0.5, "nitrogen": 0}, "what": "one periodic stack of amorphous Be₂La₂O₅ and Si₃Ge(001), with two interfaces", "formula": "Be28La28Ge24O86Si64", "method": "A stack is periodic, with two abrupt interfaces on Si₃Ge(001), and has no native oxide, interlayer, hydrogen or fixed charge. The insulator has just enough extra anions to take the electrons of the faces' cut bonds. The channel is an unstrained, ordered cell of eight atoms, and not a random alloy. The insulator was melted and quenched between the faces by the learned potential PET-MAD, with every mass set to 25 u, under restraints that keep the channel whole, its back bonds free of anions, the anions apart and the film unpolarised. Then r²SCAN relaxed it for up to about eight steps at one k-point, with the channel's inner planes held, and lined up the two sides by the potentials at their atoms. The insulator's edges are medians over 6 cells of the glass alone, which PET-MAD quenched and r²SCAN relaxed. They are from PBE0 with 1/ε∞ of exact exchange, in one snapshot of PET-MAD's zero-point and 300 K vibrations. The channel's edges are HSE06's at r²SCAN's lattice, with the valence edge raised as spin–orbit coupling raises r²SCAN's. The code is our DFT code, but for the channel's lattice and spin–orbit shift and the glass's ε∞, which are VASP's.", "check_against_measurements": {"summary": "This method failed its check, against internal photoemission from one group on 12 channels and photoemission from seven groups on silicon. Between channels, a change in the insulator's conduction edge over the channel's valence edge was 0.68 eV off (root mean square), where 0.5 was allowed and predicting no change gives 0.70. A change of insulator was 0.69 eV off for electrons, against 0.64, and 0.87 for holes, against 0.92. Without silica, both were about twice as far off as predicting no change. Against internal photoemission, the conduction edges of insulators other than silica lay 0.5 eV too low on silicon, on average, and 0.5 eV too high on germanium. Barriers for holes were 0.7 eV too high on average, and Al₂O₃'s and HfO₂'s on silicon 0.9 to 2.3 eV too high. Nine of the alloy channels weren't compared, SiGe among them. The channel's gap, which the barrier for electrons subtracts, is unchecked, as are the density, the permittivity and the bonds.", "properties": {}}, "caveats": ["The potential feels no long-range field, and it sets where the ions near the interface end up, and so the interface's dipole. Melting eight pairs again in r²SCAN moved their mean barriers by up to 0.7 eV, and the standard errors leave that out.", "A stack has a gap if r²SCAN gives it over 0.3 eV at its one k-point. The others are averaged in, and the mean is unsound if they are the majority.", "By our own rule, a cell is partly crystallised if its cations' strongest Bragg peak is over half a perfect crystal's. Glassy ones have 0.15 to 0.4 of it, and some lie between.", "The hybrid's gaps of these glasses can miss those of real films by about 2 eV either way. Silica's is 9.9 eV against a measured 8.9 (Afanas'ev and Stesmans, 2000)."], "against_photoemission": "This very pair wasn't compared. In the check's AlLaO₃ on Si, the insulator's conduction edge over the channel's valence edge is within 0.1 eV of one group's measured value, and the barrier for holes is 0.36 eV above what follows from that group's gap of the insulator. In the check's LaLuO₃ on Si, the insulator's conduction edge over the channel's valence edge is 0.12 eV below one group's measured value, and the barrier for holes is 0.21 eV above what follows from that group's gap of the insulator. In the check's LaScO₃ on Si, the insulator's conduction edge over the channel's valence edge is 0.18 eV below one group's measured value, and the barrier for holes is within 0.1 eV of what follows from that group's gap of the insulator. This design may miss by another amount.", "this_stack": {"electron_barrier_ev": 2.325, "hole_barrier_ev": 2.661, "r2scan_gap_at_one_k_point_ev": 1.15}, "mean_of_all_stacks": {"electron_barrier_ev": 2.441, "hole_barrier_ev": 2.543, "percent_with_a_gap": 100.0}, "partly_crystallised": false, "strongest_bragg_peak_of_the_cations": 0.131, "mean_atom_of_the_channel_faces": {"bonds_to_insulator_anions": 2.0, "bonds_to_insulator_cations": 0.0, "bonds_along_the_face": 0.125, "share_with_under_four_bonds": 0.0}, "largest_force_left_ev_angstrom": 0.181, "quench_ps": 14.7, "structure_from_learned_potential": {"lattice_angstrom": [[10.99, 0.0, 0.0], [0.0, 10.99, 0.0], [0.0, 0.0, 31.113]], "sites_fractional": [["Si", 0.025, 0.0323, 0.4443], ["Si", 0.2404, 0.2337, 0.4397], ["Si", 0.9741, 0.4911, 0.4405], ["Si", 0.2947, 0.7638, 0.4423], ["Si", 0.4835, 0.9846, 0.4421], ["Si", 0.7743, 0.2794, 0.4418], ["Si", 0.529, 0.5305, 0.4419], ["Si", 0.7322, 0.7431, 0.438], ["Ge", 0.1255, 0.3809, 0.4002], ["Si", 0.381, 0.1271, 0.3977], ["Ge", 0.1277, 0.8705, 0.4043], ["Si", 0.3904, 0.6302, 0.3956], ["Ge", 0.6264, 0.3783, 0.3986], ["Si", 0.8814, 0.133, 0.3994], ["Ge", 0.6205, 0.8798, 0.396], ["Si", 0.8748, 0.6324, 0.3966], ["Si", 0.0034, 0.2537, 0.3535], ["Ge", 0.25, 0.9993, 0.3547], ["Si", 0.0037, 0.7539, 0.3547], ["Ge", 0.254, 0.5038, 0.3544], ["Si", 0.5018, 0.2521, 0.3538], ["Ge", 0.7553, 0.0063, 0.3542], ["Si", 0.5037, 0.7536, 0.3506], ["Ge", 0.7522, 0.5035, 0.3523], ["Si", 0.1236, 0.1264, 0.3091], ["Si", 0.3764, 0.3736, 0.3091], ["Si", 0.1236, 0.6264, 0.3091], ["Si", 0.3764, 0.8736, 0.3091], ["Si", 0.6236, 0.1264, 0.3091], ["Si", 0.8764, 0.3736, 0.3091], ["Si", 0.6236, 0.6264, 0.3091], ["Si", 0.8764, 0.8736, 0.3091], ["Si", 0.9986, 0.0014, 0.2659], ["Si", 0.2514, 0.2486, 0.2659], ["Si", 0.9986, 0.5014, 0.2659], ["Si", 0.2514, 0.7486, 0.2659], ["Si", 0.4986, 0.0014, 0.2659], ["Si", 0.7514, 0.2486, 0.2659], ["Si", 0.4986, 0.5014, 0.2659], ["Si", 0.7514, 0.7486, 0.2659], ["Ge", 0.1236, 0.3736, 0.2217], ["Si", 0.3764, 0.1264, 0.2217], ["Ge", 0.1236, 0.8736, 0.2217], ["Si", 0.3764, 0.6264, 0.2217], ["Ge", 0.6236, 0.3736, 0.2217], ["Si", 0.8764, 0.1264, 0.2217], ["Ge", 0.6236, 0.8736, 0.2217], ["Si", 0.8764, 0.6264, 0.2217], ["Si", 0.9986, 0.2486, 0.1766], ["Ge", 0.2514, 0.0014, 0.1766], ["Si", 0.9986, 0.7486, 0.1766], ["Ge", 0.2514, 0.5014, 0.1766], ["Si", 0.4986, 0.2486, 0.1766], ["Ge", 0.7514, 0.0014, 0.1766], ["Si", 0.4986, 0.7486, 0.1766], ["Ge", 0.7514, 0.5014, 0.1766], ["Si", 0.1236, 0.1264, 0.1325], ["Si", 0.3764, 0.3736, 0.1325], ["Si", 0.1236, 0.6264, 0.1325], ["Si", 0.3764, 0.8736, 0.1325], ["Si", 0.6236, 0.1264, 0.1325], ["Si", 0.8764, 0.3736, 0.1325], ["Si", 0.6236, 0.6264, 0.1325], ["Si", 0.8764, 0.8736, 0.1325], ["Si", 0.0047, 0.9985, 0.086], ["Si", 0.2485, 0.2506, 0.0878], ["Si", 0.0041, 0.5006, 0.0885], ["Si", 0.2536, 0.7454, 0.0875], ["Si", 0.4972, 0.0018, 0.0905], ["Si", 0.7553, 0.2449, 0.091], ["Si", 0.4997, 0.5028, 0.087], ["Si", 0.7492, 0.746, 0.0895], ["Ge", 0.1061, 0.3577, 0.0425], ["Si", 0.3734, 0.119, 0.0447], ["Ge", 0.1312, 0.8665, 0.0393], ["Si", 0.3826, 0.6319, 0.0399], ["Ge", 0.6232, 0.3596, 0.0474], ["Si", 0.8815, 0.1327, 0.0443], ["Ge", 0.6107, 0.8633, 0.0476], ["Si", 0.8676, 0.6177, 0.0455], ["Si", 0.9401, 0.2472, 0.982], ["Ge", 0.301, 0.9541, 0.9985], ["Si", 0.0485, 0.7334, 0.9833], ["Ge", 0.2402, 0.5028, 0.0016], ["Si", 0.5217, 0.2186, 0.0039], ["Ge", 0.7387, 0.9998, 0.0087], ["Si", 0.4647, 0.7958, 0.9955], ["Ge", 0.763, 0.4712, 0.003], ["O", 0.0032, 0.9206, 0.5673], ["Be", 0.925, 0.2136, 0.6045], ["La", 0.5044, 0.2548, 0.5146], ["Be", 0.4195, 0.8032, 0.5772], ["O", 0.3678, 0.3092, 0.8685], ["O", 0.2216, 0.693, 0.8416], ["O", 0.1383, 0.6182, 0.9761], ["O", 0.8943, 0.3903, 0.9768], ["Be", 0.3661, 0.7282, 0.8512], ["Be", 0.4827, 0.6411, 0.6274], ["O", 0.0218, 0.5523, 0.485], ["O", 0.9228, 0.1557, 0.5567], ["O", 0.4511, 0.1314, 0.8161], ["O", 0.2134, 0.0658, 0.6315], ["La", 0.4937, 0.9354, 0.7958], ["Be", 0.3705, 0.3998, 0.8298], ["O", 0.0867, 0.9713, 0.7133], ["O", 0.9481, 0.1479, 0.6452], ["O", 0.2929, 0.4569, 0.9488], ["La", 0.3505, 0.5482, 0.5483], ["O", 0.6634, 0.2752, 0.8853], ["O", 0.6198, 0.111, 0.9887], ["La", 0.0012, 0.0052, 0.943], ["O", 0.797, 0.0344, 0.6966], ["La", 0.8739, 0.4272, 0.7288], ["O", 0.7601, 0.0214, 0.8377], ["Be", 0.7998, 0.6954, 0.7071], ["O", 0.6221, 0.1127, 0.7534], ["O", 0.8969, 0.769, 0.6708], ["Be", 0.8773, 0.7465, 0.7904], ["O", 0.3877, 0.3146, 0.6781], ["O", 0.6917, 0.5337, 0.869], ["Be", 0.5427, 0.7341, 0.7085], ["O", 0.4703, 0.9231, 0.5915], ["La", 0.144, 0.2044, 0.6929], ["O", 0.7659, 0.5606, 0.682], ["Be", 0.495, 0.7921, 0.8969], ["O", 0.1138, 0.0714, 0.7861], ["O", 0.9149, 0.7021, 0.5647], ["O", 0.4842, 0.4042, 0.8011], ["O", 0.7383, 0.4213, 0.7814], ["La", 0.3684, 0.9369, 0.6691], ["O", 0.5198, 0.396, 0.5705], ["O", 0.8723, 0.3874, 0.4532], ["O", 0.7231, 0.2472, 0.6822], ["O", 0.3, 0.0739, 0.7243], ["Be", 0.8906, 0.8376, 0.5708], ["La", 0.5488, 0.2553, 0.6344], ["O", 0.2246, 0.3152, 0.7489], ["O", 0.0766, 0.2013, 0.9686], ["O", 0.4736, 0.4755, 0.4857], ["La", 0.7878, 0.6875, 0.9076], ["O", 0.558, 0.0619, 0.6715], ["O", 0.2499, 0.4698, 0.8241], ["O", 0.6353, 0.6341, 0.4575], ["O", 0.9436, 0.2188, 0.7239], ["Be", 0.342, 0.7623, 0.7637], ["La", 0.6134, 0.5882, 0.8005], ["Be", 0.6257, 0.551, 0.6818], ["O", 0.2592, 0.8829, 0.7744], ["O", 0.4539, 0.6512, 0.8825], ["O", 0.6998, 0.5329, 0.9552], ["O", 0.8982, 0.2166, 0.8308], ["Be", 0.8824, 0.0886, 0.8507], ["La", 0.099, 0.7482, 0.527], ["O", 0.3854, 0.1491, 0.5756], ["La", 0.0307, 0.9407, 0.6439], ["Be", 0.2482, 0.5983, 0.8046], ["Be", 0.8523, 0.1698, 0.6839], ["Be", 0.2519, 0.1069, 0.5854], ["Be", 0.0774, 0.473, 0.5217], ["O", 0.1578, 0.1146, 0.547], ["O", 0.9148, 0.6923, 0.0014], ["O", 0.9414, 0.3501, 0.594], ["Be", 0.1958, 0.9969, 0.7508], ["O", 0.4317, 0.7308, 0.8045], ["O", 0.4396, 0.818, 0.7297], ["O", 0.733, 0.5265, 0.5813], ["O", 0.1911, 0.7839, 0.6562], ["O", 0.6821, 0.7771, 0.7154], ["O", 0.7885, 0.9429, 0.9575], ["Be", 0.9719, 0.2911, 0.5504], ["O", 0.2495, 0.9963, 0.9444], ["O", 0.5165, 0.7531, 0.6561], ["O", 0.1388, 0.5516, 0.5557], ["O", 0.2801, 0.7653, 0.5747], ["O", 0.3684, 0.8698, 0.8738], ["O", 0.2864, 0.2653, 0.4891], ["Be", 0.6681, 0.1129, 0.7051], ["Be", 0.2566, 0.7126, 0.6214], ["Be", 0.3882, 0.1604, 0.8603], ["O", 0.2466, 0.0978, 0.867], ["O", 0.042, 0.5261, 0.6877], ["O", 0.5034, 0.6835, 0.5736], ["Be", 0.0255, 0.052, 0.5423], ["O", 0.3813, 0.881, 0.455], ["O", 0.4752, 0.2896, 0.962], ["La", 0.1372, 0.2549, 0.8228], ["O", 0.1333, 0.1336, 0.451], ["La", 0.0702, 0.7244, 0.723], ["O", 0.4421, 0.0923, 0.9031], ["O", 0.978, 0.0044, 0.4925], ["La", 0.8642, 0.37, 0.8919], ["O", 0.9798, 0.0128, 0.8722], ["O", 0.759, 0.8769, 0.5748], ["O", 0.9858, 0.8346, 0.7862], ["O", 0.6131, 0.8639, 0.8727], ["O", 0.074, 0.3322, 0.5205], ["O", 0.5349, 0.5833, 0.7193], ["O", 0.8718, 0.6533, 0.7522], ["O", 0.5453, 0.0394, 0.4848], ["La", 0.5279, 0.4589, 0.9115], ["La", 0.9121, 0.0291, 0.7612], ["La", 0.3357, 0.5107, 0.6985], ["O", 0.78, 0.7659, 0.8256], ["La", 0.6457, 0.0738, 0.9123], ["O", 0.558, 0.5135, 0.6401], ["Be", 0.3366, 0.9948, 0.8995], ["O", 0.0258, 0.7907, 0.9363], ["O", 0.5197, 0.7938, 0.9478], ["O", 0.256, 0.6391, 0.7559], ["Be", 0.7262, 0.8834, 0.8445], ["La", 0.1474, 0.9041, 0.8379], ["O", 0.777, 0.8129, 0.4812], ["O", 0.0901, 0.3468, 0.8882], ["La", 0.7518, 0.0351, 0.5194], ["O", 0.611, 0.1227, 0.5683], ["Be", 0.6084, 0.4827, 0.5947], ["Be", 0.4882, 0.0519, 0.5763], ["La", 0.4228, 0.232, 0.7477], ["La", 0.9215, 0.5522, 0.6225], ["La", 0.6883, 0.8902, 0.6512], ["Be", 0.171, 0.2283, 0.5181], ["O", 0.2691, 0.6887, 0.4861], ["O", 0.9435, 0.5673, 0.892], ["O", 0.3368, 0.598, 0.6289], ["O", 0.8612, 0.1854, 0.9416], ["La", 0.1534, 0.5506, 0.8954], ["La", 0.6663, 0.2484, 0.8118], ["La", 0.2666, 0.238, 0.9344], ["La", 0.7005, 0.6849, 0.5392], ["O", 0.7156, 0.2316, 0.4863]]}, "structure_after_r2scan": {"lattice_angstrom": [[10.99, 0.0, 0.0], [0.0, 10.99, 0.0], [0.0, 0.0, 31.113]], "sites_fractional": [["Si", 0.0184, 0.0339, 0.4432], ["Si", 0.2336, 0.2336, 0.4395], ["Si", 0.9659, 0.4889, 0.4401], ["Si", 0.2867, 0.7649, 0.4426], ["Si", 0.476, 0.9834, 0.4419], ["Si", 0.767, 0.2785, 0.4414], ["Si", 0.523, 0.53, 0.4414], ["Si", 0.7267, 0.7429, 0.4379], ["Ge", 0.1209, 0.3822, 0.4005], ["Si", 0.3764, 0.1277, 0.3978], ["Ge", 0.1216, 0.8713, 0.4045], ["Si", 0.3844, 0.6318, 0.396], ["Ge", 0.6208, 0.3781, 0.3983], ["Si", 0.8764, 0.1342, 0.3988], ["Ge", 0.6162, 0.8803, 0.396], ["Si", 0.8707, 0.633, 0.3967], ["Si", 0.0019, 0.2531, 0.3532], ["Ge", 0.2478, 0.998, 0.3545], ["Si", 0.0014, 0.7521, 0.3543], ["Ge", 0.2523, 0.503, 0.3541], ["Si", 0.4994, 0.2502, 0.3533], ["Ge", 0.7533, 0.0049, 0.3537], ["Si", 0.5013, 0.7518, 0.3506], ["Ge", 0.75, 0.5023, 0.3522], ["Si", 0.1236, 0.1264, 0.3091], ["Si", 0.3764, 0.3736, 0.3091], ["Si", 0.1236, 0.6264, 0.3091], ["Si", 0.3764, 0.8736, 0.3091], ["Si", 0.6236, 0.1264, 0.3091], ["Si", 0.8764, 0.3736, 0.3091], ["Si", 0.6236, 0.6264, 0.3091], ["Si", 0.8764, 0.8736, 0.3091], ["Si", 0.9986, 0.0014, 0.2659], ["Si", 0.2514, 0.2486, 0.2659], ["Si", 0.9986, 0.5014, 0.2659], ["Si", 0.2514, 0.7486, 0.2659], ["Si", 0.4986, 0.0014, 0.2659], ["Si", 0.7514, 0.2486, 0.2659], ["Si", 0.4986, 0.5014, 0.2659], ["Si", 0.7514, 0.7486, 0.2659], ["Ge", 0.1236, 0.3736, 0.2217], ["Si", 0.3764, 0.1264, 0.2217], ["Ge", 0.1236, 0.8736, 0.2217], ["Si", 0.3764, 0.6264, 0.2217], ["Ge", 0.6236, 0.3736, 0.2217], ["Si", 0.8764, 0.1264, 0.2217], ["Ge", 0.6236, 0.8736, 0.2217], ["Si", 0.8764, 0.6264, 0.2217], ["Si", 0.9986, 0.2486, 0.1766], ["Ge", 0.2514, 0.0014, 0.1766], ["Si", 0.9986, 0.7486, 0.1766], ["Ge", 0.2514, 0.5014, 0.1766], ["Si", 0.4986, 0.2486, 0.1766], ["Ge", 0.7514, 0.0014, 0.1766], ["Si", 0.4986, 0.7486, 0.1766], ["Ge", 0.7514, 0.5014, 0.1766], ["Si", 0.1236, 0.1264, 0.1325], ["Si", 0.3764, 0.3736, 0.1325], ["Si", 0.1236, 0.6264, 0.1325], ["Si", 0.3764, 0.8736, 0.1325], ["Si", 0.6236, 0.1264, 0.1325], ["Si", 0.8764, 0.3736, 0.1325], ["Si", 0.6236, 0.6264, 0.1325], ["Si", 0.8764, 0.8736, 0.1325], ["Si", 0.0044, 0.9996, 0.0863], ["Si", 0.2486, 0.2491, 0.0881], ["Si", 0.0072, 0.4989, 0.0891], ["Si", 0.2524, 0.7443, 0.0892], ["Si", 0.4998, 0.9977, 0.0904], ["Si", 0.7553, 0.2438, 0.091], ["Si", 0.5001, 0.5006, 0.0885], ["Si", 0.7483, 0.7464, 0.0901], ["Ge", 0.1046, 0.3527, 0.0424], ["Si", 0.3708, 0.1131, 0.0462], ["Ge", 0.1298, 0.8646, 0.0418], ["Si", 0.3756, 0.6233, 0.0431], ["Ge", 0.618, 0.3564, 0.0488], ["Si", 0.8816, 0.1322, 0.0439], ["Ge", 0.6092, 0.8572, 0.046], ["Si", 0.8676, 0.6152, 0.0485], ["Si", 0.9356, 0.2446, 0.9808], ["Ge", 0.3012, 0.9468, 0.0002], ["Si", 0.0456, 0.7336, 0.9874], ["Ge", 0.2346, 0.4977, 0.0018], ["Si", 0.5151, 0.2152, 0.0057], ["Ge", 0.7383, 0.9979, 0.0097], ["Si", 0.4585, 0.7747, 0.9978], ["Ge", 0.7644, 0.4667, 0.0079], ["O", 0.9785, 0.9205, 0.5656], ["Be", 0.9029, 0.2285, 0.5999], ["La", 0.4955, 0.2544, 0.5145], ["Be", 0.3953, 0.8039, 0.5771], ["O", 0.3151, 0.2692, 0.8541], ["O", 0.2034, 0.6982, 0.8422], ["O", 0.1321, 0.616, 0.9793], ["O", 0.8894, 0.3879, 0.9794], ["Be", 0.35, 0.7404, 0.8518], ["Be", 0.4505, 0.6385, 0.6259], ["O", 0.0099, 0.5524, 0.4848], ["O", 0.9077, 0.1573, 0.5545], ["O", 0.4342, 0.0942, 0.8094], ["O", 0.1786, 0.0715, 0.6304], ["La", 0.5286, 0.9241, 0.7744], ["Be", 0.3397, 0.3884, 0.8281], ["O", 0.0431, 0.9877, 0.7097], ["O", 0.9249, 0.1758, 0.6428], ["O", 0.2846, 0.4534, 0.9483], ["La", 0.3298, 0.5476, 0.5456], ["O", 0.6402, 0.2882, 0.888], ["O", 0.6172, 0.1108, 0.9916], ["La", 0.9986, 0.0079, 0.9386], ["O", 0.7761, 0.044, 0.6869], ["La", 0.8302, 0.4397, 0.7295], ["O", 0.7196, 0.0262, 0.8441], ["Be", 0.7654, 0.7068, 0.7039], ["O", 0.6414, 0.1147, 0.7534], ["O", 0.8603, 0.7786, 0.6691], ["Be", 0.8217, 0.7663, 0.7832], ["O", 0.3506, 0.3155, 0.68], ["O", 0.6767, 0.5546, 0.8769], ["Be", 0.51, 0.7343, 0.7056], ["O", 0.4497, 0.923, 0.593], ["La", 0.1142, 0.2171, 0.6917], ["O", 0.7316, 0.5725, 0.6795], ["Be", 0.4862, 0.776, 0.901], ["O", 0.0834, 0.0728, 0.7841], ["O", 0.894, 0.6988, 0.5632], ["O", 0.4593, 0.3972, 0.8024], ["O", 0.7194, 0.4301, 0.7906], ["La", 0.3206, 0.9362, 0.6664], ["O", 0.4957, 0.3935, 0.5706], ["O", 0.8641, 0.3865, 0.4542], ["O", 0.6915, 0.2562, 0.6799], ["O", 0.2624, 0.0721, 0.7214], ["Be", 0.8691, 0.8333, 0.5695], ["La", 0.5095, 0.2585, 0.6355], ["O", 0.1987, 0.3103, 0.7526], ["O", 0.0726, 0.2013, 0.9663], ["O", 0.4695, 0.4769, 0.4861], ["La", 0.7785, 0.7063, 0.9227], ["O", 0.5243, 0.0667, 0.6781], ["O", 0.228, 0.4727, 0.827], ["O", 0.6309, 0.632, 0.4566], ["O", 0.9111, 0.2347, 0.7222], ["Be", 0.3085, 0.7719, 0.7627], ["La", 0.578, 0.5922, 0.8095], ["Be", 0.5939, 0.5558, 0.6801], ["O", 0.1937, 0.8656, 0.7616], ["O", 0.4434, 0.6387, 0.8737], ["O", 0.6996, 0.5342, 0.9616], ["O", 0.8686, 0.2094, 0.8303], ["Be", 0.8502, 0.0834, 0.8513], ["La", 0.0785, 0.749, 0.5255], ["O", 0.3643, 0.1481, 0.5787], ["La", 0.9782, 0.9579, 0.6429], ["Be", 0.2253, 0.599, 0.8062], ["Be", 0.8258, 0.1871, 0.6801], ["Be", 0.2276, 0.108, 0.5852], ["Be", 0.0616, 0.4721, 0.5218], ["O", 0.1419, 0.1128, 0.545], ["O", 0.9095, 0.6911, 0.0038], ["O", 0.9169, 0.3613, 0.5854], ["Be", 0.1526, 0.9981, 0.7458], ["O", 0.4036, 0.7676, 0.804], ["O", 0.4019, 0.8163, 0.7252], ["O", 0.7045, 0.5297, 0.583], ["O", 0.1522, 0.7834, 0.6547], ["O", 0.6444, 0.7944, 0.7148], ["O", 0.7854, 0.9399, 0.9586], ["Be", 0.9543, 0.292, 0.5446], ["O", 0.245, 0.9999, 0.9486], ["O", 0.4903, 0.7479, 0.6542], ["O", 0.1222, 0.5522, 0.5557], ["O", 0.2556, 0.7717, 0.5753], ["O", 0.3623, 0.8461, 0.8882], ["O", 0.2791, 0.2654, 0.4892], ["Be", 0.65, 0.1213, 0.7021], ["Be", 0.2225, 0.7122, 0.6202], ["Be", 0.359, 0.1237, 0.8522], ["O", 0.2237, 0.0559, 0.8673], ["O", 0.0033, 0.5236, 0.6887], ["O", 0.4774, 0.6832, 0.5727], ["Be", 0.0097, 0.0509, 0.5403], ["O", 0.3763, 0.8789, 0.4563], ["O", 0.4664, 0.2785, 0.9622], ["La", 0.1042, 0.2541, 0.8228], ["O", 0.1277, 0.1335, 0.4521], ["La", 0.0372, 0.7325, 0.7228], ["O", 0.4238, 0.0864, 0.8986], ["O", 0.9668, 0.0041, 0.4908], ["La", 0.8412, 0.3859, 0.8927], ["O", 0.9473, 0.9994, 0.8698], ["O", 0.7376, 0.8742, 0.5747], ["O", 0.9364, 0.8464, 0.784], ["O", 0.6179, 0.8436, 0.8881], ["O", 0.0637, 0.3313, 0.5178], ["O", 0.5092, 0.5876, 0.7192], ["O", 0.8323, 0.6637, 0.7489], ["O", 0.5361, 0.0387, 0.485], ["La", 0.5214, 0.4848, 0.9202], ["La", 0.8743, 0.0464, 0.7588], ["La", 0.312, 0.5169, 0.6999], ["O", 0.7051, 0.7987, 0.8098], ["La", 0.6257, 0.0847, 0.9147], ["O", 0.5241, 0.5099, 0.64], ["Be", 0.32, 0.9777, 0.9009], ["O", 0.0218, 0.7945, 0.9412], ["O", 0.5066, 0.7272, 0.9513], ["O", 0.2348, 0.6346, 0.7576], ["Be", 0.6884, 0.8861, 0.8486], ["La", 0.1131, 0.8982, 0.8311], ["O", 0.7667, 0.8115, 0.4821], ["O", 0.0595, 0.356, 0.8868], ["La", 0.7392, 0.0317, 0.5192], ["O", 0.5917, 0.1191, 0.5691], ["Be", 0.5809, 0.482, 0.5953], ["Be", 0.4673, 0.0521, 0.5766], ["La", 0.3859, 0.2204, 0.7497], ["La", 0.8956, 0.554, 0.6221], ["La", 0.6468, 0.8978, 0.6468], ["Be", 0.1586, 0.2252, 0.5157], ["O", 0.2566, 0.6904, 0.4864], ["O", 0.9276, 0.5817, 0.8973], ["O", 0.3064, 0.6004, 0.6285], ["O", 0.8534, 0.1876, 0.9408], ["La", 0.1342, 0.5542, 0.8965], ["La", 0.6368, 0.2506, 0.8144], ["La", 0.2655, 0.23, 0.93], ["La", 0.6785, 0.6804, 0.538], ["O", 0.7064, 0.23, 0.4858]]}, "definitions": "The barrier for holes is the channel's valence edge less the insulator's, and that for electrons is the insulator's conduction edge less the channel's. By our own rule, the glass's valence edge passes over one filled level for every 20 anions, which in oxides usually puts it 0.2 to 0.7 eV under the highest, and with nitrogen can put it further. Its conduction edge passes over up to as many empty levels that are spread over fewer than ten atoms.", "run_times": ["r²SCAN and HSE06 on the channel's crystal in our DFT code (8 atoms): 120 s on 16 vCPUs (Intel Xeon).", "melt, quench and vibrations of the glass with PET-MAD, 6 runs (108 atoms): 2,300 to 4,019 s each on 4 vCPUs (AMD EPYC).", "r²SCAN relaxation of the glass in our DFT code, 6 runs (108 atoms): 173 to 615 s each on 16 vCPUs (AMD EPYC, Intel Xeon).", "levels of the glass in our DFT code, once with HSE06 and twice with dielectric-dependent PBE0, 6 runs (108 atoms): 226 to 389 s each on 16 vCPUs (AMD EPYC, Intel Xeon).", "melt and quench of the insulator on the channel with PET-MAD, 10 runs (230 atoms): 471 to 2,095 s each on 16 vCPUs (AMD EPYC, Intel Xeon).", "r²SCAN relaxation of the stack in our DFT code, 10 runs (230 atoms): 203 to 580 s each on 16 vCPUs (Intel Xeon)."]}